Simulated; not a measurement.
{"formula": "SrS2", "space_group": "I4/mcm", "property": "point defect", "of": {"defect": "Br on S's site"}, "method": {"name": "HSE06 supercell at one k-point, with the atoms held where r²SCAN left them after a search in PBEsol, and corrected for its size", "program": "VASP 6.6.1, with our DFT code for the band gap and the permittivities, and pydefect 0.10.1 for the correction"}, "notes": ["Charges from +1 to −1 were calculated, in a supercell of 48 atoms whose images lie 11.6 Å apart. There, at one mean-value k-point, away from Γ, VASP relaxed ten defect structures with PBEsol, and then, with r²SCAN, the best at each charge that the defect held. A relaxation stops, often at its first step in the second functional, once it is predicted to gain under 4 meV more in the first or 8 meV in the second, and that gain is counted. One that runs out of steps may have up to 50 meV left. The size correction (after Kumagai and Oba) uses a static permittivity of 9.2 to 9.5 by axis.", "Only the nearest neighbours are listed, so longer bonds may be left out.", "The remaining notes are on the crystal's structure and ground state.", "The measured crystal that matches it was made under high pressure, and may be only metastable at normal pressure.", "The gap in r²SCAN is typically 20 to 30% too narrow, by our tests."], "caution": "Some of these results are doubtful; see the notes after them.", "values": {"host_band_gap_eV": 2.35, "stable_charges": [1, 0, -1], "transition_levels": [{"charges": "+1/0", "above_valence_band_eV": 0.77, "below_conduction_band_eV": 1.58}, {"charges": "0/-1", "above_valence_band_eV": 0.95, "below_conduction_band_eV": 1.4}]}, "structure": {"cell": {"a": 6.128, "c": 7.683}, "sites": [["Sr", "4a", 0, 0, 0.25], ["S", "8h", 0.1218, 0.6218, 0]], "relaxed_in": "r²SCAN", "starting_structure": "a measured one from the Crystallography Open Database"}, "ground_state": {"method": "r²SCAN", "program": "our DFT code", "energy_above_hull_meV_per_atom": 22, "magnetic_order": "none"}, "notes_on_the_results": {"notes": ["VASP then ran HSE06 on three of the defect's structures and on the perfect cell, with the atoms held. Those are the states that were stable in r²SCAN or might become so, and the hybrid hasn't tested any other charge. The valence-band top is the perfect cell's highest level, moved by r²SCAN's step from its k-point to the true top, and the gap of 2.4 eV is HSE06's by our DFT code.", "As the Fermi level rises through the gap, the defect's charge goes from +1 to 0, then −1. (+1/0) lies 0.77 eV above the valence-band top and 1.58 eV below the conduction-band bottom. (0/−1) lies 0.95 eV above the valence-band top and 1.40 eV below the conduction-band bottom.", "Counting from the valence-band top, the study from r²SCAN's energies, in the same gap, has (+1/0) at 0.64 eV; (0/−1) at 1.00 eV.", "At a charge of +1, it has 5 S at 2.97 to 3.53 Å and 4 Sr at 3.16 Å, where S had 5 S at 2.11 to 3.44 Å and 4 Sr at 3.10 Å, and one S atom has moved 0.9 Å away from the defect's site. At a charge of 0, with one unpaired electron and 65% of the atoms' spin on one S, it has 2 S at 2.77 to 3.37 Å and 4 Sr at 3.12 Å, where S had 2 S at 2.11 to 3.44 Å and 4 Sr at 3.10 Å. At a charge of −1, it has 4 Sr at 3.02 to 3.06 Å and 5 S at 3.05 to 3.55 Å, where S had 5 S at 2.11 to 3.44 Å and 4 Sr at 3.10 Å, and lies 0.4 Å off the site.", "The charge 0 is stable by only 0.09 eV, which is within this method's error, so it may not be stable at all.", "The remaining notes are on the crystal's structure and ground state.", "Only estimates put some other structures of this formula higher, so one may still be lower. They rest partly on a stored DFT result in ABINIT's r²SCAN, shifted by a fit to the scale of our DFT code's r²SCAN, and partly on a structure that a learned potential relaxed, and DFT didn't."], "on_the_method": {"known_error": "Twenty donors' levels were 0.13 eV from measured ones on average, but the eight deeper than 0.1 eV were 0.3 off and the worst 1.2."}}, "run_times": {"this_property": ["Our DFT code, r²SCAN single point (6 atoms, 75 k-points): 6 s on 4 vCPUs (Intel Xeon Platinum 8259CL).", "Our DFT code, HSE06 single point with band energies (6 atoms, 75 k-points, bands at 4 k-points): 20 s on 16 vCPUs (Intel Xeon).", "Our DFT code, r²SCAN single point with band energies (6 atoms, 5×5×5 k-mesh, bands at 4 k-points): 7 s on 4 vCPUs (Intel Xeon).", "Our DFT code, r²SCAN DFPT Γ-point phonons, permittivity and Born charges with their ground state (6 atoms, 5×5×5 k-mesh, further k-points of its own for the field's response): 10 s on 16 vCPUs (AMD EPYC).", "pydefect, finite-size charge corrections, 11 runs: 1 to 4 s each on 4 vCPUs (AMD EPYC), summing to 30 s.", "Its runs, timed or not, include those on the perfect crystal, and the semilocal search for the defect's structures."]}}